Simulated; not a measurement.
{"formula": "Ca2RuP4", "space_group": "Pbca", "property": "Mössbauer parameters", "of": {"nucleus": "99Ru"}, "method": {"name": "r²SCAN", "program": "dft", "known_error": "In our tests its isomer shifts missed 11 measured ones by 0.06 mm/s on average, of a range of 1.9."}, "notes": ["The parameters are for atoms at rest. Velocities are for the γ ray of 89.4 keV. The coupling is eQVzz, for the excited level's tabulated quadrupole moment Q of +231 mb (Stone, IAEA, INDC(NDS)-0833, 2021).", "The isomer shift is against Ru metal, from the density at the nucleus by a straight line that is fitted to the measured shifts of 11 sites. Four of those are complex ions, which we calculated in salts of our own choice. We haven't compared this nucleus's calculated couplings with measured ones."], "caution": "The crystal's structure or ground state is in some doubt; see the notes after the results.", "structure": {"cell": {"a": 5.973, "b": 5.978, "c": 15.155}, "sites": [["Ca", "8c", 0.0044, 0.2192, 0.3368], ["Ru", "4a", 0, 0, 0], ["P", "8c", 0.0041, 0.2208, 0.1434], ["P", "8c", 0.1338, 0.1322, 0.5197]], "relaxed_in": "r²SCAN", "starting_structure": "a calculated one from the Alexandria database"}, "values": {"sites": {"Ru": {"isomer_shift_mm_per_s": -0.37, "quadrupole_coupling_mm_per_s": 0.93, "Vzz_1e21_V_per_m2": 12.0, "asymmetry": 0.14, "Vzz_axis": "towards a neighbouring P"}}}, "ground_state": {"method": "r²SCAN", "program": "dft", "energy_above_hull_meV_per_atom": 67, "magnetic_order": "none"}, "notes_on_the_results": {"notes": ["By Löwdin's projections, Ru's d orbitals hold 7.48 electrons, and dxy + dx²−y² − (dxz + dyz)/2 − dz² is +0.13, with z along the axis of Vzz. These counts move charge from anions to cations, so they compare only between sites with like neighbours, and to about 0.03 electron. A positive imbalance makes Vzz more positive, but uneven p orbitals, which aren't counted, often outweigh it.", "The remaining notes are on the crystal's structure and ground state.", "In r²SCAN, a gap as narrow as this crystal's is often half the real one, or less."]}, "run_times": {"this_property": ["r²SCAN single point with electric field gradients (28 atoms, 80 k-points): 10 s on 16 vCPUs (AMD EPYC).", "r²SCAN single point (28 atoms, 80 k-points): 16 s on 16 vCPUs (AMD EPYC).", "Together these used 6.9 vCPU-minutes."]}}